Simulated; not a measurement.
{"formula": "Hf2TiIn", "space_group": "P4/mmm", "property": "Bader charges", "method": {"name": "r²SCAN, with Bader's analysis of the density", "program": "our DFT code", "known_error": "In our tests on over 100 crystals, our DFT code's and VASP's mean charges of an element differed by 0.01 e in the median, and by about 0.3 e at most, in perchlorates, where our DFT code's match a calculation with all the electrons."}, "notes": ["A Bader charge is not an oxidation state: in a salt it's usually smaller, and in an alloy it also counts how the atoms share the space.", "Our own script averages the atoms' charges, and gives any maximum of the density on a bond between two like atoms of a non-metal or metalloid to those atoms.", "Electrons between the atoms, as in an electride, count as an atom's unless the density has a maximum there.", "The values leave out spin–orbit coupling.", "The remaining notes are on the crystal's structure and ground state.", "r²SCAN can give a metal moments that are too large, or that the real one lacks, and can choose the wrong order."], "structure": {"cell": {"a": 3.502, "c": 6.808}, "sites": [["Hf", "2g", 0, 0, 0.2393], ["Ti", "1c", 0.5, 0.5, 0], ["In", "1d", 0.5, 0.5, 0.5]], "relaxed_in": "r²SCAN", "starting_structure": "a calculated one from the Alexandria database"}, "values": {"mean_charges_e": {"Hf": 0.33, "Ti": 0.48, "In": -1.14}, "mean_basin_volumes_Å3": {"Hf": 21.2, "Ti": 15.1, "In": 25.9}}, "ground_state": {"method": "r²SCAN", "program": "our DFT code", "energy_above_hull_meV_per_atom": 18, "magnetic_order": "antiferromagnetic"}, "run_times": {"this_property": ["Our DFT code, r²SCAN single point with Bader charges (8 atoms, 1,568 k-points, spin-polarised): 44 s on 16 vCPUs (Intel Xeon)."]}}